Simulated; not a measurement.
{"formula": "C22H16N6O10Zn", "space_group": "P-1", "property": "effective masses", "method": {"name": "r²SCAN+rVV10 without spin–orbit coupling or phonons, as the bare bands' conductivity masses, averaged over each edge's carriers at 300 K", "program": "The DFT code and BoltzTraP2 26.3.1"}, "notes": ["A carrier's mass is the harmonic mean over directions.", "The distance to the next band is the least at one k-point, among the states within 0.1 eV of the edge.", "A density-of-states mass gives the effective density of states at 300 K, and can lie under the conductivity mass where a band isn't parabolic.", "Values are capped at 50 mₑ. A heavier mass is only rough, and the interpolation's noise can make it far too light.", "Coordinates of k are in the reciprocal axes of the conventional cell.", "The remaining notes are on the crystal's structure and ground state.", "In a crystal of molecules, the gap in r²SCAN+rVV10 was typically 35 to 45% narrower than by G₀W₀ in our tests."], "caution": "Some of these results are doubtful; see the notes after them.", "values": {"electron_mass_mₑ": 6.8, "electron_masses_by_direction_mₑ": {"at 13° from a": 4.6, "at 14° from the normal to the ab plane": 8.9, "at 23° from b": 9.1}, "electron_density_of_states_mass_mₑ": 6.0, "effective_density_of_conduction_states_at_300_K_per_cm3": 3.7e+20, "conduction_bottom_at": "near k = (0.06, 0.11, −0.5)", "distance_to_the_next_conduction_band_eV": 0.04, "hole_mass_mₑ": "over 50", "hole_masses_by_direction_mₑ": {"at 4° from [01−1]": 35, "at 18° from [111]": 49, "at 19° from [1−1−1]": "over 50"}, "hole_density_of_states_mass_mₑ": 18, "effective_density_of_valence_states_at_300_K_per_cm3": 1.9e+21, "valence_top_at": "zone-boundary point k = (0, 0.5, 0)", "distance_to_the_next_valence_band_eV": 0.0}, "structure": {"cell": {"a": 6.804, "b": 7.874, "c": 10.198, "alpha": 96.14, "beta": 91.23, "gamma": 94.56}, "sites": [["Zn", "1a", 0, 0, 0], ["C", "2i", 0.0255, 0.8266, 0.2303], ["C", "2i", 0.0261, 0.7241, 0.3333], ["C", "2i", 0.0663, 0.4393, 0.6879], ["C", "2i", 0.1337, 0.9911, 0.2713], ["C", "2i", 0.1433, 0.8234, 0.4471], ["C", "2i", 0.1431, 0.3773, 0.9102], ["C", "2i", 0.1524, 0.4891, 0.8132], ["C", "2i", 0.2072, 0.9926, 0.4001], ["C", "2i", 0.274, 0.254, 0.2484], ["C", "2i", 0.3226, 0.1355, 0.4557], ["C", "2i", 0.3551, 0.2682, 0.376], ["O", "2i", 0.1793, 0.7767, 0.5538], ["O", "2i", 0.2602, 0.9093, 0.9327], ["O", "2i", 0.4091, 0.6886, 0.0827], ["O", "2i", 0.4433, 0.6436, 0.2878], ["O", "2i", 0.4454, 0.1133, 0.7738], ["N", "2i", 0.0535, 0.2173, 0.8893], ["N", "2i", 0.1611, 0.1146, 0.1938], ["N", "2i", 0.4691, 0.7388, 0.1994], ["H", "2i", 0.0733, 0.5278, 0.6133], ["H", "2i", 0.2105, 0.4178, 1.0066], ["H", "2i", 0.2257, 0.6163, 0.8364], ["H", "2i", 0.3024, 0.3588, 0.189], ["H", "2i", 0.3381, 0.8447, 0.9895], ["H", "2i", 0.3476, 0.9864, 0.8856], ["H", "2i", 0.3851, 0.1449, 0.5553], ["H", "2i", 0.4456, 0.3839, 0.4115]], "relaxed_in": "r²SCAN+rVV10", "starting_structure": "a measured one from the Crystallography Open Database"}, "ground_state": {"method": "r²SCAN+rVV10", "program": "dft", "energy_above_hull_meV_per_atom": 372, "magnetic_order": "none"}, "notes_on_the_results": {"notes": ["Holes, whose edge lies at the zone-boundary point k = (0, 0.5, 0): 34.8 mₑ at 4° from [01−1], 49.4 at 18° from [111] and 120 at 19° from [1−1−1], with a harmonic mean of 52. Their density-of-states mass, with all bands and valleys, is 17.7 mₑ. At the edge's own wavevector, the next band lies 0.10 eV lower. Among the states within 0.1 eV of the edge, that vertical distance falls to zero.", "HSE06 puts the valence top at zone-boundary point k = (0.5, −0.5, 0.5), so the holes' masses may differ from these.", "The remaining notes are on the crystal's structure and ground state.", "Its volume ends 7% smaller than in the measured structure from which it began. The calculation leaves out thermal and zero-point expansion."], "on_the_method": {"known_error": "We have no test on crystals of molecules or on bands as narrow as its electrons' and holes', whose masses depend strongly on the functional, and whose real carriers often hop as small polarons."}}, "run_times": {"this_property": ["r²SCAN+rVV10 single point with band energies, 6 runs (55 atoms, 18 k-points): from 4 s (bands at 1 k-point) to 47 s (bands at 295 k-points) on 16 vCPUs, summing to 2.5 min.", "BoltzTraP2, band interpolation and Boltzmann transport (55 atoms, 8 bands, 325 irreducible k-points): 9 s on 4 vCPUs (AMD EPYC).", "Together these used 40 vCPU-minutes."]}}